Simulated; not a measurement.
{"material": "P-3m1 PdTe₂(0001) on Pm-3m SrMg(110)", "family": "joints between two conductors", "design": {"substrate": "SrMg", "film": "PdTe2", "fit": 1}, "method": "Our DFT code. r²SCAN+rVV10 with PAW at 480 eV and a dipole correction, on two stoichiometric slabs that meet at one interface, in vacuum. Each slab is about 12 Å thick. The learned potential PET-MAD, with D3, thins the strained film, relaxes each slab's far face, and searches the placings of a few stored endings. It moves a magnetic metal, and some other magnets, only as a whole, and those thin as a usual metal does. For up to three pairs of endings, DFT then relaxes up to 6 Å on each side of the interface, with the rest of the film rigid, and the same atoms of each slab alone. The values are those of the pair with the highest work of separation less the cost of its two cuts, which is the potential's less what the bare slabs gain in DFT. The crystals were relaxed once beforehand in VASP's r²SCAN+rVV10, and PET-MAD ranked their faces.", "check_against_measurements": {"summary": "The works were compared with published values for 30 pairs. The 6 pairs of solid elements, whose values rest on estimated surface energies, were 0.27 J/m² off (root mean square), but the 24 of a metal on a carbide, nitride or boride, mostly measured as liquid drops and then raised by 28% (the median by which the solid metals' calculated surface energies exceed their liquids' measured surface tensions), were 1.3 J/m² too high on average, and their differences hardly beat predicting none (1.15 against 1.26 J/m²). The work functions of 41 faces, nearly all of elements, were 0.31 eV off, and 0.11 eV too low on average. Works between other compounds, and the distance, are unchecked. About a fifth of the library was added after this comparison: most of its magnets, ordered alloys and semimetals, every crystal of over 24 atoms, and those with Pr, Nd or a noble gas.", "properties": {"work of separation": {"bar": "missed, with an error in a change of 1.18 J/m², against a bar of 0.45 and 1.44 for predicting no change", "least_change_taken_as_resolved": "1.45 J/m²"}, "contact potential": {"bar": "missed, with an error in a change of 0.41 eV, against a bar of 0.30 and 0.82 for predicting no change", "least_change_taken_as_resolved": "0.45 eV"}}}, "no_result": "In the learned potential PET-MAD the two crystals' atoms mix at once, so the search found no abrupt interface."}